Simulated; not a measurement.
{"property": "formation energy and charge levels of a defect in a 2D semiconductor or insulator", "host": "monolayer MoS₂ (2H)", "formula": "MoS2", "defect": "S on a site of Mo", "symbol": "S_Mo", "series": ["Atoms on a site of Mo, in monolayer MoS₂, with what is put in changing", "Monolayers with S on the site of a cation, with the host changing", "S_Mo in monolayer MoS₂, with the biaxial strain changing"], "method": "Plane-wave PAW DFT in our DFT code, on a free-standing monolayer that repeats only in its plane, with no symmetry and no vibrations. r²SCAN+rVV10 made 73 rough relaxations in a cell of 48 sites at one k-point, from different sites, remade bonds, random moves and net spins, and from the lowest neutral shapes among 120 relaxations in the learned potential PET-MAD and in another. r²SCAN+rVV10 relaxed the lowest few at each charge in the main cell of 108 sites at Γ, and HSE06, which has no dispersion here, relaxed the lowest few of those, and each charge's shape at the next. r²SCAN+rVV10 also tried HSE06's lowest. rev-vdW-DF2 relaxed only r²SCAN+rVV10's lowest, or failing that HSE06's. Each of these three functionals has its own lattice, which is held. Forces were brought under 0.025 eV/Å. The charges from −2 to +2 were tried. The screened hybrid is a single point on HSE06's structure. It is r²SCAN with a share of exact exchange that follows the sheet's calculated screening, from 6% at short range to 100% at long range. Spin–orbit coupling is only in the values that name it, which are single points with any moment along the normal. Each listed charge's lowest state in the main cell was tested by our DFT code's search for lower electronic states. A charged cell is corrected to a lone defect by our own form of the dielectric-slab correction (after Komsa and others, Phys. Rev. X 4, 031044), with r²SCAN+rVV10's static polarisabilities and the far atoms' potentials. The large cell has 243 sites.", "lab_check_and_known_error": "This kind missed its lab check for levels, sites and ionisation energies, and passed it for the type of doping. The levels were measured by tunnelling in Mo and W dichalcogenides on substrates, while these sheets are free, and are themselves uncertain by 0.1 to 0.35 eV. With spin–orbit shifts added, HSE06's one-electron levels missed 21 measured depths by 0.30 eV on average (14% of the gap, against a mark of 10%), mostly by being shallower, and ordered 87% of clearly different pairs rightly. Its charge transition levels missed 12 by 0.29 eV (15%), the screened hybrid's by 0.27 (14%), and both ordered only 55% rightly. HSE06 had the measured type of doping in 24 of 26 cases, and the site, shape or spin in 10 of 14, some of them measured on thicker crystals, and two hosts' ionisation energies missed by 3% on average. Before doubtful measurements were set aside those were 25 of 29, 10 of 15 and, for three hosts, 6%. No formation energy was checked against a measurement. In r²SCAN+rVV10, and mostly in Mo and W dichalcogenides, a cell about twice as large moved formation energies and levels by 0.02 eV on average (under 1% of the mean energy or gap), though a shallow carrier's can move by 0.2. In that functional VASP repeated 49 formation energies to 0.02 eV on average (0.7% of their mean size), and 99 levels to under 0.01 eV (0.3% of the gap). In 59 cases from across this kind, a search with three times the starts found an HSE06 state that was over 0.1 eV lower (4% of a typical gap) at 10 of 195 charges, by up to 0.85 eV, though at none in a Mo or W dichalcogenide.", "definitions": "A defect counts as named while its guests stay near their sites and no other atom leaves its own by most of a bond. Other defects of the same atoms, such as swaps, weren't searched in full. Charge transition levels are thermodynamic, between the lowest shapes and spins found at each charge, and include the weakly screened energy of charging a sheet in vacuum. Of the band gaps, only the screened hybrid's and G₀W₀'s have that energy too, so a level just beyond another method's edge (a negative depth) can be inside a free sheet's gap. The screened hybrid's depths can be a few tenths of an eV too large, as its gap is mostly wider than G₀W₀'s and lacks spin–orbit coupling. A substrate or a dielectric would narrow the gap, and make donors and acceptors shallower. A carrier spreads over the cell if its mean weight on the outer half of the atoms is over 60% of that on all. A charge that is only such a carrier isn't counted, and a method that doesn't hold a charge has no value for its levels. A defect that is positive at mid-gap acts as a donor, and one that is negative as an acceptor, while a neutral one may still be a deep trap. There two charges are given where a level lies within 0.1 eV, and a neutral defect's spread carrier counts as given up. The screening length is 2π times the in-plane polarisability. One-electron levels are Kohn–Sham eigenvalues above that method's valence band, aligned by the far atoms with no charge correction. They're among the ten bands on either side of the last filled one, less those that spread over the cell. Without spin or spin–orbit coupling each holds two electrons. HSE06's solid reservoirs have r²SCAN+rVV10's cells, which are scaled to its own minimum unless they hold layers, chains or molecules. In a limit that is rich in one of the host's elements, the monolayer sets the other's, and no further compound is considered. A method in which the monolayer is unstable against its elements has no such limits. Heights count from the bent sheet, and nearest atoms are in Å from the defect's middle, with z along the normal. Moments are Hirshfeld's. A small v is a vacancy.", "notes": ["In HSE06 the level to the charge +2 lies well inside the valence band, and isn't listed.", "In HSE06 the level to the charge -2 lies well inside the conduction band, and isn't listed."], "host_values": {"lattice_constants_Å": {"HSE06": [3.15], "r²SCAN+rVV10": [3.172], "rev-vdW-DF2": [3.17]}, "bonds_in_HSE06_Å": {"Mo–S": [2.39]}, "band_gap_eV": {"HSE06": 2.22, "screened hybrid": 2.75, "r²SCAN+rVV10": 1.77, "rev-vdW-DF2": 1.73, "r²SCAN+rVV10 with spin–orbit coupling": 1.73, "G₀W₀ from r²SCAN, on HSE06's structure": 2.49}, "valence_band_from_the_vacuum_eV": {"HSE06": -6.38, "screened hybrid": -6.66, "r²SCAN+rVV10": -6.16, "rev-vdW-DF2": -6.16, "r²SCAN+rVV10 with spin–orbit coupling": -6.12}, "static_screening_length_in_r²SCAN+rVV10_Å": 42.2, "formation_energy_eV_per_formula_unit": {"HSE06": -2.92, "r²SCAN+rVV10": -2.78, "rev-vdW-DF2": -2.68}}, "formation_energy_when_neutral_eV": {"from α-S and bcc Mo": {"HSE06": 7.17, "r²SCAN+rVV10": 6.52, "rev-vdW-DF2": 6.11, "r²SCAN+rVV10 in the large cell": 6.53}, "Mo-rich": {"HSE06": 8.63, "r²SCAN+rVV10": 7.91, "rev-vdW-DF2": 7.45}, "S-rich": {"HSE06": 4.24, "r²SCAN+rVV10": 3.75, "rev-vdW-DF2": 3.43}}, "charge_with_the_Fermi_level_at_mid_gap": {"HSE06": "0", "screened hybrid": "0", "r²SCAN+rVV10": "0", "rev-vdW-DF2": "0"}, "charges_stable_within_the_gap": {"HSE06": [1, 0, -1], "screened hybrid": [1, 0, -1]}, "charge_transition_levels": [{"transition": "(+1/0)", "from_the_vacuum_eV": {"HSE06": -6.1, "screened hybrid": -6.1, "r²SCAN+rVV10": -6.13, "rev-vdW-DF2": -6.2, "r²SCAN+rVV10 with spin–orbit coupling": -6.12, "r²SCAN+rVV10 in the large cell": -6.13}, "above_the_valence_band_eV": {"HSE06": 0.28, "screened hybrid": 0.56, "r²SCAN+rVV10": 0.03, "rev-vdW-DF2": -0.04, "r²SCAN+rVV10 with spin–orbit coupling": 0.0, "r²SCAN+rVV10 in the large cell": 0.03}, "below_the_conduction_band_eV": {"HSE06": 1.94, "screened hybrid": 2.19, "r²SCAN+rVV10": 1.73, "rev-vdW-DF2": 1.76, "r²SCAN+rVV10 with spin–orbit coupling": 1.73, "r²SCAN+rVV10 in the large cell": 1.74}}, {"transition": "(0/-1)", "from_the_vacuum_eV": {"HSE06": -4.82, "screened hybrid": -4.82, "r²SCAN+rVV10": -4.79, "rev-vdW-DF2": -4.8, "r²SCAN+rVV10 with spin–orbit coupling": -4.78, "r²SCAN+rVV10 in the large cell": -4.78}, "above_the_valence_band_eV": {"HSE06": 1.55, "screened hybrid": 1.84, "r²SCAN+rVV10": 1.38, "rev-vdW-DF2": 1.36, "r²SCAN+rVV10 with spin–orbit coupling": 1.34, "r²SCAN+rVV10 in the large cell": 1.38}, "below_the_conduction_band_eV": {"HSE06": 0.67, "screened hybrid": 0.91, "r²SCAN+rVV10": 0.39, "rev-vdW-DF2": 0.36, "r²SCAN+rVV10 with spin–orbit coupling": 0.39, "r²SCAN+rVV10 in the large cell": 0.39}}], "agreement_of_the_methods": "HSE06, r²SCAN+rVV10 and rev-vdW-DF2 agree on the sign of the formation energy from the elements, and span 1.06 eV, or 15% of the largest. HSE06, screened hybrid, r²SCAN+rVV10 and rev-vdW-DF2 agree on its charge at mid-gap. From the vacuum, the 4 functionals' (+1/0) levels span 0.10 eV, or 5% of HSE06's gap. From the vacuum, the 4 functionals' (0/-1) levels span 0.03 eV, or 1% of HSE06's gap.", "states": [{"charge": 1, "method": "HSE06", "net_spin_μB": 1, "structure": "One S lies 0.74 Å sideways from a site of Mo, with 4 S at 2.27 (×3) and 2.29 Å and 2 Mo at 2.60 Å. From it, that site's other neighbours are 2 S at 3.12 Å.", "largest_moments_μB": ["Mo 0.24", "Mo 0.24", "Mo 0.23", "Mo 0.21"], "Bader_charges_e": ["S +0.12"], "one_electron_levels_in_the_gap_eV": {"HSE06": ["0.12: up, filled, 71% on Mo, 29% on S", "1.12: up, empty, 55% on S, 45% on Mo", "1.92: up, empty, 73% on Mo, 27% on S", "2.20: up, empty, 69% on Mo, 31% on S", "0.86: down, empty, 69% on Mo, 31% on S", "1.53: down, empty, 54% on Mo, 46% on S", "2.20: down, empty, 69% on Mo, 31% on S"], "r²SCAN+rVV10 with spin–orbit coupling": ["0.07: filled", "0.40: empty", "0.73: empty", "0.99: empty", "1.45: empty", "1.60: empty", "1.68 (×2): empty"]}, "charge_correction_eV": 0.76, "nearest_atoms": ["S 0.00 0.00 0.01", "S 1.00 -1.34 1.54", "S 1.00 -1.34 -1.54", "S -0.67 1.55 1.54", "S -0.67 1.55 -1.54", "S -2.36 -1.36 1.54", "S -2.36 -1.36 -1.55", "Mo 2.57 -0.36 0.00", "Mo 0.97 2.41 0.00", "Mo -3.86 -0.44 0.00", "Mo -2.31 -3.12 0.00", "Mo -2.23 2.45 0.00", "Mo 1.00 -3.15 0.00", "S 2.54 1.47 1.56", "S 2.54 1.47 -1.56"], "next_states_found": [{"higher_by_eV": {"HSE06": 0.37}, "net_spin_μB": 3, "structure": "One S lies 0.77 Å sideways from a site of Mo, with 4 S at 2.28 (×2) and 2.30 (×2) Å and 2 Mo at 2.58 Å. From it, that site's other neighbours are 2 S at 3.01 Å."}]}, {"charge": 0, "method": "HSE06", "net_spin_μB": 0, "structure": "One S lies 0.77 Å sideways from a site of Mo, with 4 S at 2.27 Å and 2 Mo at 2.58 Å. From it, that site's other neighbours are 2 S at 3.09 Å.", "Bader_charges_e": ["S +0.11"], "one_electron_levels_in_the_gap_eV": {"HSE06": ["0.05: filled, 50% on Mo, 50% on S", "0.14: filled, 93% on S, 7% on Mo", "0.40: filled, 70% on Mo, 30% on S", "1.43: empty, 51% on S, 49% on Mo"], "r²SCAN+rVV10 with spin–orbit coupling": ["0.14 (×2): filled", "0.29 (×2): filled", "1.01 (×2): empty", "1.61 (×2): empty"]}, "nearest_atoms": ["S 0.00 0.00 0.00", "S 0.97 -1.36 1.53", "S 0.97 -1.36 -1.53", "S -0.70 1.53 1.54", "S -0.70 1.53 -1.53", "S -2.34 -1.35 1.52", "S -2.34 -1.35 -1.52", "Mo 2.55 -0.40 0.00", "Mo 0.93 2.41 0.00", "Mo -3.86 -0.43 0.00", "Mo -2.31 -3.13 0.00", "Mo -2.27 2.41 0.00", "Mo 0.95 -3.17 0.00", "S 2.51 1.45 1.55", "S 2.51 1.45 -1.55"], "next_states_found": [{"higher_by_eV": {"HSE06": 0.27}, "net_spin_μB": 2, "structure": "One S lies 0.73 Å sideways from a site of Mo, with 4 S at 2.27 (×2) and 2.29 (×2) Å and 2 Mo at 2.60 Å. From it, that site's other neighbours are 2 S at 3.13 Å."}]}, {"charge": -1, "method": "HSE06", "net_spin_μB": 1, "structure": "One S lies 0.75 Å sideways from a site of Mo, with 4 S at 2.28 Å and 2 Mo at 2.59 Å. From it, that site's other neighbours are 2 S at 3.09 Å.", "largest_moments_μB": ["Mo 0.41", "Mo 0.40", "Mo -0.11", "Mo -0.11", "S 0.10", "S 0.10"], "Bader_charges_e": ["S +0.14"], "one_electron_levels_in_the_gap_eV": {"HSE06": ["0.15: up, filled, 55% on S, 45% on Mo", "0.19: up, filled, 92% on S, 8% on Mo", "0.36: up, filled, 69% on Mo, 31% on S", "0.96: up, filled, 53% on S, 47% on Mo", "0.23: down, filled, 63% on S, 37% on Mo", "0.45: down, filled, 92% on S, 8% on Mo", "0.68: down, filled, 69% on Mo, 31% on S", "1.88: down, empty, 52% on Mo, 48% on S"], "r²SCAN+rVV10 with spin–orbit coupling": ["0.08: filled", "0.13: filled", "0.26: filled", "0.36: filled", "0.44: filled", "0.58: filled", "0.96: filled", "1.41: empty"]}, "charge_correction_eV": 0.75, "nearest_atoms": ["S 0.00 0.00 0.00", "S 0.98 -1.33 1.56", "S -0.66 1.52 1.56", "S 0.99 -1.34 -1.56", "S -0.66 1.53 -1.56", "S -2.32 -1.34 1.54", "S -2.32 -1.34 -1.54", "Mo 2.56 -0.39 0.00", "Mo 0.94 2.42 0.00", "Mo -3.84 -0.42 0.00", "Mo -2.28 -3.12 0.00", "Mo -2.25 2.42 0.00", "Mo 0.97 -3.16 0.00", "S 2.52 1.46 1.55", "S 2.52 1.46 -1.55"]}], "run_times": ["r²SCAN+rVV10 single point in our DFT code (48 atoms): 16 s on 4 vCPUs (AMD EPYC).", "r²SCAN+rVV10 rough relaxations of the search, up to eight in turn, in our DFT code, 17 runs (48 atoms): 22 to 643 s each on 4 vCPUs (AMD EPYC).", "relaxations with a learned potential, and not DFT (48 atoms): 3 s on one shared H100.", "relaxations with the learned potential PET-MAD, and not DFT (48 atoms): 112 s on 16 vCPUs (AMD EPYC).", "r²SCAN+rVV10 single point in our DFT code, 7 runs (108 atoms): 20 to 45 s each on 16 vCPUs (AMD EPYC).", "r²SCAN+rVV10 relaxation in our DFT code, 9 runs (108 atoms): 37 to 71 s each on 16 vCPUs (AMD EPYC).", "HSE06 single point in our DFT code (108 atoms): 13 s on one H200.", "HSE06 relaxation in our DFT code, 10 runs (108 atoms): 70 to 568 s each on 16 vCPUs (AMD EPYC).", "HSE06 search for a lower electronic state in our DFT code, 5 runs (108 atoms): 575 to 2,195 s each on 16 vCPUs (AMD EPYC).", "r²SCAN+rVV10 search for a lower electronic state in our DFT code, 5 runs (108 atoms): 122 to 291 s each on 16 vCPUs (AMD EPYC).", "screened hybrid single point in our DFT code (108 atoms): 22 s on one H200.", "screened hybrid single point with a search for a lower electronic state in our DFT code, 5 runs (108 atoms): 716 to 1,888 s each on 16 vCPUs (AMD EPYC).", "rev-vdW-DF2 single point in our DFT code (108 atoms): 21 s on 16 vCPUs (AMD EPYC).", "rev-vdW-DF2 relaxation with a search for a lower electronic state in our DFT code, 5 runs (108 atoms): 42 to 107 s each on 16 vCPUs (AMD EPYC).", "r²SCAN+rVV10 spin–orbit single point in our DFT code (108 atoms): 10 s on one H200.", "r²SCAN+rVV10 spin–orbit single point with a search for a lower electronic state in our DFT code, 5 runs (108 atoms): 109 to 306 s each on 32 vCPUs (AMD EPYC).", "r²SCAN+rVV10 single point in our DFT code (243 atoms): 14 s on one H200.", "r²SCAN+rVV10 relaxation in our DFT code, 5 runs (243 atoms): 71 to 173 s each on 32 vCPUs (AMD EPYC)."]}